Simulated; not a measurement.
{"formula": "CuScSb2S5", "space_group": "Cmc2_1", "property": "Seebeck coefficient against doping and temperature", "of": {"carriers": "holes"}, "method": {"name": "Boltzmann equation at a constant relaxation time, on r²SCAN's bands with spin–orbit coupling and without rVV10", "program": "The DFT code and BoltzTraP2 26.3.1", "known_error": "In our tests on 18 doped crystals with gaps under 1 eV in r²SCAN, it missed 76 measured coefficients by 24 μV/K in the median, and nine in ten by under 100. Our checks add no k-points between the lines that a note describes, so a value can occasionally be off by several times what they show, above all where many bands cross near an edge, as in a supercell."}, "notes": ["Each mass is that of one parabolic band with as many holes and the same conductivity or Seebeck coefficient. Those are of the holes alone, and count the undoped crystal's own among them.", "While one sign of carrier conducts, the coefficient depends on how the relaxation time changes with energy, and not on its length. The second set of values has scattering in proportion to the density of states, which in doped crystals missed measurements by more, nearly always falling short, and sometimes had the wrong sign.", "The highest power factor is sought among the dopings of 10¹⁷ to 10²¹ per cm³ that give the coefficient the carriers' own sign, and leave the Fermi level within 0.5 eV of the gap.", "Doping only moves the Fermi level in the static crystal's bands, which is crude at 10²¹ per cm³. Phonon drag and polarons are left out, and whether the crystal can be so doped or so heated isn't calculated.", "The remaining notes are on the crystal's structure and ground state.", "r²SCAN+rVV10 puts Cu's and Ag's filled d levels too high, so such a compound's gap is typically 0.6 to 1.1 eV too narrow, and can close."], "caution": "Some of these results are doubtful; see the notes after them.", "structure": {"cell": {"a": 3.777, "b": 17.925, "c": 11.718}, "sites": [["Cu", "4a", 0, 0.0737, 0], ["Sc", "4a", 0, 0.2997, 0.4495], ["Sb", "4a", 0, 0.3491, 0.7845], ["Sb", "4a", 0, 0.4123, 0.1866], ["S", "4a", 0, 0.0058, 0.163], ["S", "4a", 0, 0.1524, 0.4346], ["S", "4a", 0, 0.189, 0.0922], ["S", "4a", 0, 0.2115, 0.795], ["S", "4a", 0, 0.4412, 0.395]], "relaxed_in": "r²SCAN+rVV10", "starting_structure": "a calculated one from the Alexandria database"}, "values": {"net_doping_per_cm3": [1e+18, 1e+19, 1e+20, 1e+21], "seebeck_coefficient_microvolt_per_K": {"300 K": [550, 353, 168, 40], "600 K": [641, 443, 250, 94], "900 K": [403, 500, 309, 139]}, "seebeck_coefficient_with_scattering_by_density_of_states_microvolt_per_K": {"300 K": [497, 301, 127, -12], "600 K": [582, 386, 192, 25], "900 K": [-141, 417, 242, 69]}, "seebeck_coefficient_by_axis_microvolt_per_K": {"a": {"300 K": [550, 353, 167, 47], "600 K": [644, 446, 254, 106], "900 K": [463, 509, 318, 151]}, "b": {"300 K": [497, 302, 150, 69], "600 K": [673, 480, 298, 121], "900 K": [-441, 485, 347, 158]}, "c": {"300 K": [554, 358, 171, 16], "600 K": [628, 430, 234, 46], "900 K": [528, 469, 273, 82]}}, "conductivity_over_relaxation_time_1e18_per_ohm_m_s": {"300 K": [0.026, 0.26, 2.4, 16], "600 K": [0.02, 0.2, 2.0, 14], "900 K": [0.022, 0.16, 1.5, 12]}, "conductivity_over_relaxation_time_by_axis_1e18_per_ohm_m_s": {"a": {"300 K": [0.057, 0.56, 5.3, 34], "600 K": [0.045, 0.45, 4.3, 31], "900 K": [0.047, 0.36, 3.5, 29]}, "b": {"300 K": [0.0016, 0.015, 0.1, 1.6], "600 K": [0.0012, 0.012, 0.11, 1.2], "900 K": [0.0052, 0.012, 0.11, 1.1]}, "c": {"300 K": [0.02, 0.2, 1.9, 11], "600 K": [0.015, 0.15, 1.4, 8.6], "900 K": [0.013, 0.11, 1.0, 6.5]}}, "undoped_seebeck_coefficient_microvolt_per_K": {"600 K": -429, "900 K": -332}, "undoped_seebeck_coefficient_with_scattering_by_density_of_states_microvolt_per_K": {"600 K": -772, "900 K": -523}, "undoped_seebeck_coefficient_by_axis_microvolt_per_K": {"a": {"600 K": -329, "900 K": -264}, "b": {"600 K": -899, "900 K": -650}, "c": {"600 K": -72, "900 K": -48}}, "undoped_conductivity_over_relaxation_time_1e18_per_ohm_m_s": {"600 K": 0.00049, "900 K": 0.02}, "undoped_conductivity_over_relaxation_time_by_axis_1e18_per_ohm_m_s": {"a": {"600 K": 0.0009, "900 K": 0.038}, "b": {"600 K": 0.00036, "900 K": 0.015}, "c": {"600 K": 0.00022, "900 K": 0.0076}}, "undoped_carriers_of_each_sign_per_cm3": {"600 K": 6100000000000000.0, "900 K": 3e+17}, "fermi_level_below_the_valence_band_top_eV": {"300 K": [-0.1, -0.04, 0.03, 0.19], "600 K": [-0.27, -0.15, -0.02, 0.16], "900 K": [-0.45, -0.28, -0.09, 0.13]}, "conductivity_mass_in_electron_masses": {"300 K": [1.1, 1.1, 1.2, 1.8], "600 K": [1.4, 1.4, 1.4, 2.1], "900 K": [1.8, 1.8, 1.8, 2.3]}, "seebeck_mass_in_electron_masses": {"300 K": [1.6, 1.6, 1.6, 1.3], "600 K": [1.6, 1.6, 1.6, 1.7], "900 K": [1.7, 1.7, 1.7, 1.8]}, "highest_power_factor_over_relaxation_time_1e10_W_per_m_K2_s": {"300 K": 6.8, "600 K": 15, "900 K": 24}, "doping_at_that_power_factor_per_cm3": {"300 K": 1e+20, "600 K": 3e+20, "900 K": 8e+20}, "seebeck_coefficient_at_that_power_factor_microvolt_per_K": {"300 K": 157, "600 K": 162, "900 K": 155}, "gap_of_these_bands_eV": 0.96}, "ground_state": {"method": "r²SCAN+rVV10", "program": "dft", "energy_above_hull_meV_per_atom": 16, "magnetic_order": "none"}, "notes_on_the_results": {"notes": ["The undoped crystal's own electrons and holes change the coefficient by 10 μV/K or more up to 10¹⁸ per cm³ at 900 K, and the second set's often at heavier doping and lower temperature too. Those values hang on the gap, and on giving electrons and holes the same relaxation time. r²SCAN usually makes a gap too narrow.", "The bands have a gap of 0.96 eV, against a gap of 0.99 eV without spin–orbit coupling.", "Within 0.3 eV of their top, the valence bands have maxima at Γ (one valley), at a point near k = (0, 0.37, 0) (2 valleys, 0.10 eV lower), at the zone-boundary point k = (0, 1, 0.5) (one valley, in one spin–orbit branch, 0.18 eV lower), at Γ (one valley, 0.21 eV lower) and further off at other points. Here k is in the reciprocal axes of the conventional cell. Valleys with a barrier of under 15 meV between them count as one. Where the coupling parts the spins, a valley that is named for a point may lie beside it. Where two bands cross, the interpolation can make the crossing look like a valley.", "The sums count the calculated bands' states within 1.2 eV of the band edges, with BoltzTraP2's limit on the Fermi function's argument (fd._FD_XMAX) set to 60. For the second set, our script finds the mean squared velocity at each energy in bins of 0.005 meV, on up to eight randomly shifted k-meshes.", "BoltzTraP2 interpolated the bands from 193 k-points that symmetry leaves distinct, and misses further points near the edges by about 2 meV. The crystal's lattice planes lie up to 11.7 Å apart, so each k-point near a band edge was put on a line of 12 across the zone, at right angles to those planes. As a check, the sums were repeated with lines of half as many, and with a Fourier series that is smoother from one line to the next, each time with other random shifts. That changes the given tables of Seebeck coefficients and conductivities by 5% or less, with a coefficient's size taken as at least 86 μV/K and at most 500.", "The undoped values hang on the gap, and the coefficient above all on the assumption that electrons and holes have the same relaxation time. At 600 K they hold only for a perfect crystal, since a real one's defects can outnumber so few carriers. At 300 K so few carriers cross the gap that they aren't given.", "The values without an axis are for grains of all orientations side by side. It can conduct under 5% as well along b as it does at best, so the coefficient there is of little use, and a few carriers of the other sign can set it."]}, "run_times": {"this_property": ["r²SCAN single point, 2 runs (18 atoms): 16 s (24 k-points) and 47 s (120 k-points) on 4 vCPUs (AMD EPYC).", "r²SCAN single point with band energies, 2 runs (18 atoms, 81 k-points): 16 s (bands at 16 k-points) and 26 s (bands at 86 k-points) on 16 vCPUs (AMD EPYC).", "r²SCAN+SOC single point with band energies, 3 runs (18 atoms, 81 k-points): from 61 s to 77 s (both of those: bands at 28 k-points) on 16 vCPUs (Intel Xeon), summing to 3.5 min.", "r²SCAN+SOC single point with band energies (18 atoms, 81 k-points, bands at 108 k-points): 1.9 min on 16 vCPUs (Intel Xeon).", "BoltzTraP2, band interpolation and Boltzmann transport, 3 runs (18 atoms, 28 bands): from 21 s (124 irreducible k-points) to 24 s (193 irreducible k-points) on 4 vCPUs (AMD EPYC), summing to 68 s.", "BoltzTraP2, band interpolation and search for valleys (18 atoms, 28 bands, 91 irreducible k-points): 3 s on 4 vCPUs (AMD EPYC).", "Together these used 1.8 vCPU-hours."]}}